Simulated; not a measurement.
{"series": "A free film of TiO2, 6 layers of cations thick, with 4 in each, at its crystal's own lattice, doped with 1 × (1 La for Ti and 1 interstitial H) in the cell", "what_changes": "the phase and its face", "about": "These values are gathered from the members' own records, and the series may have further members that aren't given here. A pair of members is compared in the methods that have both. The methods disagree on it if two put it in opposite orders, each by more than any stated margin, and it's otherwise too close to tell if one is within that margin. Signs are counted likewise. A percentage is null where the mean size is within the margin. Agreement between methods doesn't show that they're right.", "quantities": [{"quantity": "the segregation energy from the middle to the top layer, in eV for each atom of the first-named dopant", "methods_and_checks": ["Single points, in VASP unless another code is named, on r²SCAN+rVV10 structures that the learned potential PET-MAD searched, at 0 K with static nuclei. One-shot HSE06 is HSE06's energy and levels on r²SCAN+rVV10's orbitals, without self-consistency. Each member is in the lowest form that was found to keep its phase and its dopants' depth, and their sites in those needn't be alike. r²SCAN+rVV10's segregation energies, against 4 estimated from annealed surfaces (Y in ZrO2 and Al2O3, Ca in MgO and Mg in Al2O3): 143% off on average (our mark is 50%), and 3 are too large in size; 4 of 4 have the right sign. This missed our marks. Their trends across dopants, and the solution energies, are unchecked. A search with twice the effort, from another seed, found a lower form, by over 0.05 eV a cell, in 3 of 35 of the dopants' depths that keep their phase. The largest gain was 1.05 eV a cell, or 70% of their mean solution energy."], "members": [{"member": "anatase (I4₁/amd), (101)", "r²SCAN+rVV10": -1.555, "r²SCAN": -1.426, "PBEsol": -1.231, "LDA": -1.525, "one-shot HSE06": -1.422}, {"member": "rutile (P4₂/mnm), (110)", "r²SCAN+rVV10": -1.962, "r²SCAN": -1.733, "PBEsol": -1.518, "LDA": -1.918, "one-shot HSE06": -1.515}], "agreement": {"margin": 0.03, "all methods": {"on_each_member's_sign": {"agree": 2, "disagree": 0}, "on_each_pair's_order": {"agree": 1, "disagree": 0}}, "r²SCAN against r²SCAN+rVV10": {"on_each_member's_sign": {"agree": 2, "disagree": 0}, "on_each_pair's_order": {"agree": 1, "disagree": 0}, "mean_difference": 0.179, "mean_absolute_difference_as_percent_of_the_mean_size": 10.2, "mean_absolute_difference_in_changes_between_members_as_percent_of_their_mean_size": 24.6}, "PBEsol against r²SCAN+rVV10": {"on_each_member's_sign": {"agree": 2, "disagree": 0}, "on_each_pair's_order": {"agree": 1, "disagree": 0}, "mean_difference": 0.384, "mean_absolute_difference_as_percent_of_the_mean_size": 21.8, "mean_absolute_difference_in_changes_between_members_as_percent_of_their_mean_size": 29.5}, "LDA against r²SCAN+rVV10": {"on_each_member's_sign": {"agree": 2, "disagree": 0}, "on_each_pair's_order": {"agree": 1, "disagree": 0}, "mean_difference": 0.037, "mean_absolute_difference_as_percent_of_the_mean_size": 2.1, "mean_absolute_difference_in_changes_between_members_as_percent_of_their_mean_size": 3.4}, "one-shot HSE06 against r²SCAN+rVV10": {"on_each_member's_sign": {"agree": 2, "disagree": 0}, "on_each_pair's_order": {"agree": 1, "disagree": 0}, "mean_difference": 0.29, "mean_absolute_difference_as_percent_of_the_mean_size": 16.5, "mean_absolute_difference_in_changes_between_members_as_percent_of_their_mean_size": 77.1}}}, {"quantity": "the segregation energy from the middle to the second layer, in eV for each atom of the first-named dopant", "methods_and_checks": ["Single points, in VASP unless another code is named, on r²SCAN+rVV10 structures that the learned potential PET-MAD searched, at 0 K with static nuclei. One-shot HSE06 is HSE06's energy and levels on r²SCAN+rVV10's orbitals, without self-consistency. Each member is in the lowest form that was found to keep its phase and its dopants' depth, and their sites in those needn't be alike. r²SCAN+rVV10's segregation energies, against 4 estimated from annealed surfaces (Y in ZrO2 and Al2O3, Ca in MgO and Mg in Al2O3): 143% off on average (our mark is 50%), and 3 are too large in size; 4 of 4 have the right sign. This missed our marks. Their trends across dopants, and the solution energies, are unchecked. A search with twice the effort, from another seed, found a lower form, by over 0.05 eV a cell, in 3 of 35 of the dopants' depths that keep their phase. The largest gain was 1.05 eV a cell, or 70% of their mean solution energy."], "members": [{"member": "anatase (I4₁/amd), (101)", "r²SCAN+rVV10": -0.183, "r²SCAN": -0.082, "PBEsol": -0.02, "LDA": -0.123, "one-shot HSE06": 0.028}, {"member": "rutile (P4₂/mnm), (110)", "r²SCAN+rVV10": -0.816, "r²SCAN": -0.629, "PBEsol": -0.564, "LDA": -0.764, "one-shot HSE06": -0.378}], "agreement": {"margin": 0.03, "all methods": {"on_each_member's_sign": {"agree": 1, "disagree": 0, "too_close_to_tell": 1}, "on_each_pair's_order": {"agree": 1, "disagree": 0}}, "r²SCAN against r²SCAN+rVV10": {"on_each_member's_sign": {"agree": 2, "disagree": 0}, "on_each_pair's_order": {"agree": 1, "disagree": 0}, "mean_difference": 0.144, "mean_absolute_difference_as_percent_of_the_mean_size": 28.8, "mean_absolute_difference_in_changes_between_members_as_percent_of_their_mean_size": 13.6}, "PBEsol against r²SCAN+rVV10": {"on_each_member's_sign": {"agree": 1, "disagree": 0, "too_close_to_tell": 1}, "on_each_pair's_order": {"agree": 1, "disagree": 0}, "mean_difference": 0.208, "mean_absolute_difference_as_percent_of_the_mean_size": 41.5, "mean_absolute_difference_in_changes_between_members_as_percent_of_their_mean_size": 14.1}, "LDA against r²SCAN+rVV10": {"on_each_member's_sign": {"agree": 2, "disagree": 0}, "on_each_pair's_order": {"agree": 1, "disagree": 0}, "mean_difference": 0.056, "mean_absolute_difference_as_percent_of_the_mean_size": 11.2, "mean_absolute_difference_in_changes_between_members_as_percent_of_their_mean_size": 1.3}, "one-shot HSE06 against r²SCAN+rVV10": {"on_each_member's_sign": {"agree": 1, "disagree": 0, "too_close_to_tell": 1}, "on_each_pair's_order": {"agree": 1, "disagree": 0}, "mean_difference": 0.324, "mean_absolute_difference_as_percent_of_the_mean_size": 65.0, "mean_absolute_difference_in_changes_between_members_as_percent_of_their_mean_size": 35.9}}}, {"quantity": "the segregation energy from the second to the top layer, in eV for each atom of the first-named dopant", "methods_and_checks": ["Single points, in VASP unless another code is named, on r²SCAN+rVV10 structures that the learned potential PET-MAD searched, at 0 K with static nuclei. One-shot HSE06 is HSE06's energy and levels on r²SCAN+rVV10's orbitals, without self-consistency. Each member is in the lowest form that was found to keep its phase and its dopants' depth, and their sites in those needn't be alike. r²SCAN+rVV10's segregation energies, against 4 estimated from annealed surfaces (Y in ZrO2 and Al2O3, Ca in MgO and Mg in Al2O3): 143% off on average (our mark is 50%), and 3 are too large in size; 4 of 4 have the right sign. This missed our marks. Their trends across dopants, and the solution energies, are unchecked. A search with twice the effort, from another seed, found a lower form, by over 0.05 eV a cell, in 3 of 35 of the dopants' depths that keep their phase. The largest gain was 1.05 eV a cell, or 70% of their mean solution energy."], "members": [{"member": "anatase (I4₁/amd), (101)", "r²SCAN+rVV10": -1.372, "r²SCAN": -1.343, "PBEsol": -1.21, "LDA": -1.402, "one-shot HSE06": -1.45}, {"member": "rutile (P4₂/mnm), (110)", "r²SCAN+rVV10": -1.146, "r²SCAN": -1.104, "PBEsol": -0.954, "LDA": -1.154, "one-shot HSE06": -1.137}], "agreement": {"margin": 0.03, "all methods": {"on_each_member's_sign": {"agree": 2, "disagree": 0}, "on_each_pair's_order": {"agree": 1, "disagree": 0}}, "r²SCAN against r²SCAN+rVV10": {"on_each_member's_sign": {"agree": 2, "disagree": 0}, "on_each_pair's_order": {"agree": 1, "disagree": 0}, "mean_difference": 0.0355, "mean_absolute_difference_as_percent_of_the_mean_size": 2.8, "mean_absolute_difference_in_changes_between_members_as_percent_of_their_mean_size": 5.8}, "PBEsol against r²SCAN+rVV10": {"on_each_member's_sign": {"agree": 2, "disagree": 0}, "on_each_pair's_order": {"agree": 1, "disagree": 0}, "mean_difference": 0.177, "mean_absolute_difference_as_percent_of_the_mean_size": 14.1, "mean_absolute_difference_in_changes_between_members_as_percent_of_their_mean_size": 13.3}, "LDA against r²SCAN+rVV10": {"on_each_member's_sign": {"agree": 2, "disagree": 0}, "on_each_pair's_order": {"agree": 1, "disagree": 0}, "mean_difference": -0.019, "mean_absolute_difference_as_percent_of_the_mean_size": 1.5, "mean_absolute_difference_in_changes_between_members_as_percent_of_their_mean_size": 9.7}, "one-shot HSE06 against r²SCAN+rVV10": {"on_each_member's_sign": {"agree": 2, "disagree": 0}, "on_each_pair's_order": {"agree": 1, "disagree": 0}, "mean_difference": -0.0345, "mean_absolute_difference_as_percent_of_the_mean_size": 3.5, "mean_absolute_difference_in_changes_between_members_as_percent_of_their_mean_size": 38.5}}}, {"quantity": "the solution energy in the middle, against the dopants' and the host's own compounds and free H2O at 0 K, in eV for each atom of the first-named dopant", "methods_and_checks": ["Single points, in VASP unless another code is named, on r²SCAN+rVV10 structures that the learned potential PET-MAD searched, at 0 K with static nuclei. One-shot HSE06 is HSE06's energy and levels on r²SCAN+rVV10's orbitals, without self-consistency. Each member is in the lowest form that was found to keep its phase and its dopants' depth, and their sites in those needn't be alike. r²SCAN+rVV10's segregation energies, against 4 estimated from annealed surfaces (Y in ZrO2 and Al2O3, Ca in MgO and Mg in Al2O3): 143% off on average (our mark is 50%), and 3 are too large in size; 4 of 4 have the right sign. This missed our marks. Their trends across dopants, and the solution energies, are unchecked. A search with twice the effort, from another seed, found a lower form, by over 0.05 eV a cell, in 3 of 35 of the dopants' depths that keep their phase. The largest gain was 1.05 eV a cell, or 70% of their mean solution energy."], "members": [{"member": "anatase (I4₁/amd), (101)", "r²SCAN+rVV10": 1.427, "r²SCAN": 1.38, "PBEsol": 1.238, "LDA": 1.247, "one-shot HSE06": 1.425}, {"member": "rutile (P4₂/mnm), (110)", "r²SCAN+rVV10": 1.656, "r²SCAN": 1.531, "PBEsol": 1.294, "LDA": 1.364, "one-shot HSE06": 1.468}], "agreement": {"margin": 0.03, "all methods": {"on_each_member's_sign": {"agree": 2, "disagree": 0}, "on_each_pair's_order": {"agree": 1, "disagree": 0}}, "r²SCAN against r²SCAN+rVV10": {"on_each_member's_sign": {"agree": 2, "disagree": 0}, "on_each_pair's_order": {"agree": 1, "disagree": 0}, "mean_difference": -0.086, "mean_absolute_difference_as_percent_of_the_mean_size": 5.6, "mean_absolute_difference_in_changes_between_members_as_percent_of_their_mean_size": 34.1}, "PBEsol against r²SCAN+rVV10": {"on_each_member's_sign": {"agree": 2, "disagree": 0}, "on_each_pair's_order": {"agree": 1, "disagree": 0}, "mean_difference": -0.275, "mean_absolute_difference_as_percent_of_the_mean_size": 17.9, "mean_absolute_difference_in_changes_between_members_as_percent_of_their_mean_size": 75.5}, "LDA against r²SCAN+rVV10": {"on_each_member's_sign": {"agree": 2, "disagree": 0}, "on_each_pair's_order": {"agree": 1, "disagree": 0}, "mean_difference": -0.236, "mean_absolute_difference_as_percent_of_the_mean_size": 15.3, "mean_absolute_difference_in_changes_between_members_as_percent_of_their_mean_size": 48.9}, "one-shot HSE06 against r²SCAN+rVV10": {"on_each_member's_sign": {"agree": 2, "disagree": 0}, "on_each_pair's_order": {"agree": 1, "disagree": 0}, "mean_difference": -0.095, "mean_absolute_difference_as_percent_of_the_mean_size": 6.2, "mean_absolute_difference_in_changes_between_members_as_percent_of_their_mean_size": 81.2}}}, {"quantity": "the solution energy in the top layer, against the dopants' and the host's own compounds and free H2O at 0 K, in eV for each atom of the first-named dopant", "methods_and_checks": ["Single points, in VASP unless another code is named, on r²SCAN+rVV10 structures that the learned potential PET-MAD searched, at 0 K with static nuclei. One-shot HSE06 is HSE06's energy and levels on r²SCAN+rVV10's orbitals, without self-consistency. Each member is in the lowest form that was found to keep its phase and its dopants' depth, and their sites in those needn't be alike. r²SCAN+rVV10's segregation energies, against 4 estimated from annealed surfaces (Y in ZrO2 and Al2O3, Ca in MgO and Mg in Al2O3): 143% off on average (our mark is 50%), and 3 are too large in size; 4 of 4 have the right sign. This missed our marks. Their trends across dopants, and the solution energies, are unchecked. A search with twice the effort, from another seed, found a lower form, by over 0.05 eV a cell, in 3 of 35 of the dopants' depths that keep their phase. The largest gain was 1.05 eV a cell, or 70% of their mean solution energy."], "members": [{"member": "anatase (I4₁/amd), (101)", "r²SCAN+rVV10": -0.128, "r²SCAN": -0.046, "PBEsol": 0.007, "LDA": -0.278, "one-shot HSE06": 0.003}, {"member": "rutile (P4₂/mnm), (110)", "r²SCAN+rVV10": -0.306, "r²SCAN": -0.203, "PBEsol": -0.224, "LDA": -0.554, "one-shot HSE06": -0.047}], "agreement": {"margin": 0.03, "all methods": {"on_each_member's_sign": {"agree": 1, "disagree": 0, "too_close_to_tell": 1}, "on_each_pair's_order": {"agree": 1, "disagree": 0}}, "r²SCAN against r²SCAN+rVV10": {"on_each_member's_sign": {"agree": 2, "disagree": 0}, "on_each_pair's_order": {"agree": 1, "disagree": 0}, "mean_difference": 0.0925, "mean_absolute_difference_as_percent_of_the_mean_size": 42.6, "mean_absolute_difference_in_changes_between_members_as_percent_of_their_mean_size": 11.8}, "PBEsol against r²SCAN+rVV10": {"on_each_member's_sign": {"agree": 1, "disagree": 0, "too_close_to_tell": 1}, "on_each_pair's_order": {"agree": 1, "disagree": 0}, "mean_difference": 0.108, "mean_absolute_difference_as_percent_of_the_mean_size": 50.0, "mean_absolute_difference_in_changes_between_members_as_percent_of_their_mean_size": 29.8}, "LDA against r²SCAN+rVV10": {"on_each_member's_sign": {"agree": 2, "disagree": 0}, "on_each_pair's_order": {"agree": 1, "disagree": 0}, "mean_difference": -0.199, "mean_absolute_difference_as_percent_of_the_mean_size": 91.7, "mean_absolute_difference_in_changes_between_members_as_percent_of_their_mean_size": 55.1}, "one-shot HSE06 against r²SCAN+rVV10": {"on_each_member's_sign": {"agree": 1, "disagree": 0, "too_close_to_tell": 1}, "on_each_pair's_order": {"agree": 1, "disagree": 0}, "mean_difference": 0.195, "mean_absolute_difference_as_percent_of_the_mean_size": 89.9, "mean_absolute_difference_in_changes_between_members_as_percent_of_their_mean_size": 71.9}}}, {"quantity": "the change in the top's vacuum level over the bottom's, with the dopants in the top layer, in eV", "methods_and_checks": ["Single points, in VASP unless another code is named, on r²SCAN+rVV10 structures that the learned potential PET-MAD searched, at 0 K with static nuclei. One-shot HSE06 is HSE06's energy and levels on r²SCAN+rVV10's orbitals, without self-consistency. Each member is in the lowest form that was found to keep its phase and its dopants' depth, and their sites in those needn't be alike. It hasn't been checked against measurements. A search with twice the effort, from another seed, found a lower form, by over 0.05 eV a cell, in 3 of 35 of the dopants' depths that keep their phase. The largest gain was 1.05 eV a cell, or 70% of their mean solution energy. A doped film often has several nearly tied forms, and which is lowest can change the vacuum's step by 1 eV, or as much as its whole size."], "members": [{"member": "anatase (I4₁/amd), (101)", "r²SCAN+rVV10": -2.28, "r²SCAN": -2.29, "PBEsol": -2.18, "LDA": -2.19}, {"member": "rutile (P4₂/mnm), (110)", "r²SCAN+rVV10": -2.71, "r²SCAN": -2.72, "PBEsol": -2.6, "LDA": -2.62}], "agreement": {"margin": 0.05, "all methods": {"on_each_member's_sign": {"agree": 2, "disagree": 0}, "on_each_pair's_order": {"agree": 1, "disagree": 0}}, "r²SCAN against r²SCAN+rVV10": {"on_each_member's_sign": {"agree": 2, "disagree": 0}, "on_each_pair's_order": {"agree": 1, "disagree": 0}, "mean_difference": -0.01, "mean_absolute_difference_as_percent_of_the_mean_size": 0.4, "mean_absolute_difference_in_changes_between_members_as_percent_of_their_mean_size": 0.0}, "PBEsol against r²SCAN+rVV10": {"on_each_member's_sign": {"agree": 2, "disagree": 0}, "on_each_pair's_order": {"agree": 1, "disagree": 0}, "mean_difference": 0.105, "mean_absolute_difference_as_percent_of_the_mean_size": 4.2, "mean_absolute_difference_in_changes_between_members_as_percent_of_their_mean_size": 2.3}, "LDA against r²SCAN+rVV10": {"on_each_member's_sign": {"agree": 2, "disagree": 0}, "on_each_pair's_order": {"agree": 1, "disagree": 0}, "mean_difference": 0.09, "mean_absolute_difference_as_percent_of_the_mean_size": 3.6, "mean_absolute_difference_in_changes_between_members_as_percent_of_their_mean_size": 0.0}}}]}